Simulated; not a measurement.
{"formula": "Y2InCl7", "space_group": "Pnma", "property": "large polarons", "method": {"name": "r²SCAN+rVV10, by Fröhlich's model and Feynman's solution of it, from the band masses, the Born charges and the vibrations at Γ, with the response to a field in r²SCAN", "program": "dft", "known_error": "In our tests on six simple semiconductors and halides, the electrons' coupling lay within 20% of the value that follows from measurements in five (listed by Devreese, arXiv:cond-mat/0004497) and was half of it in CuCl (whose measured phonon we took from memory), and holes, edges of d or f bands and compounds of Pb, Bi or Po weren't tested."}, "notes": ["The remaining notes are on the crystal's structure and ground state.", "The gap of a halide in r²SCAN+rVV10 is typically 25 to 35% too narrow, by our tests."], "structure": {"cell": {"a": 12.439, "b": 6.867, "c": 12.61}, "sites": [["Y", "4c", 0.2336, 0.25, 0.0337], ["Y", "4c", 0.2488, 0.25, 0.3354], ["In", "4c", 0.039, 0.25, 0.6987], ["Cl", "4c", 0.4005, 0.25, 0.1812], ["Cl", "8d", 0.1113, 0.0098, 0.9139], ["Cl", "8d", 0.1268, 0.0084, 0.4539], ["Cl", "8d", 0.1696, 0.0026, 0.1871]], "relaxed_in": "r²SCAN+rVV10", "starting_structure": "a measured one from the Crystallography Open Database"}, "values": {"electron_frohlich_coupling": null, "electron_polaron_binding_meV": null, "electron_polaron_mass_m_e": null, "hole_frohlich_coupling": null, "hole_polaron_binding_meV": null, "hole_polaron_mass_m_e": null, "mean_longitudinal_polar_phonon_meV": null}, "ground_state": {"method": "r²SCAN+rVV10", "program": "dft", "energy_above_hull_meV_per_atom": 0, "magnetic_order": "none"}, "notes_on_the_results": {"notes": ["A vibration at Γ is too near zero to tell whether the crystal would distort. It lies at 18i cm⁻¹, and its kinetic energy is 50% In, 38% Cl and 12% Y. The model can't be solved with that vibration. ε∞, which doesn't depend on the vibrations, is 3.51."]}, "run_times": {"this_property": ["r²SCAN+rVV10 finite-difference Γ-point phonons with their ground state (40 atoms, 8 k-points): 6.5 min on 16 vCPUs (Intel Xeon).", "r²SCAN DFPT permittivity and Born charges with their ground state (40 atoms, 8 k-points, further k-points of its own for the field's response): 72 s on 16 vCPUs (AMD EPYC).", "r²SCAN+rVV10 single point with band energies, 3 runs (40 atoms, 8 k-points): from 15 s (bands at 1 k-point) to 3.8 min (bands at 393 k-points) on 16 vCPUs (Intel Xeon), summing to 4.8 min.", "Together these used 3.3 vCPU-hours."]}}